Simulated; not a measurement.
{"formula": "LaAu2Sn2", "space_group": "P2_1/m", "property": "Mössbauer parameters", "of": {"nucleus": "197Au"}, "method": {"name": "r²SCAN", "program": "dft", "known_error": "Those of linear gold(I) were 11 to 38% too small, and those of square-planar gold(III) up to 1.9 mm/s off, most of all where the measured one is near zero."}, "notes": ["Spin–orbit coupling is left out, which can move the gradients at and beside Au and Sn. In our tests it moved some heavy elements' by next to nothing, and Bi's in Bi₂Se₃ by over half.", "The line was fitted to shifts from −1.47 to +2.45 mm/s, so one outside that range may be further off."], "values": {"sites": {"Au1": {"isomer_shift_mm_per_s": null, "quadrupole_splitting_mm_per_s": -0.69, "Vzz_1e21_V_per_m2": -6.46, "asymmetry": 0.08, "Vzz_axis": "at 23° to its shortest bond (to Sn)"}, "Au2": {"isomer_shift_mm_per_s": null, "quadrupole_splitting_mm_per_s": -0.8, "Vzz_1e21_V_per_m2": -7.06, "asymmetry": 0.67, "Vzz_axis": "at 60° to its shortest bond (to Sn)"}}}, "structure": {"cell": {"a": 4.692, "b": 4.7, "c": 11.116, "beta": 91.18}, "sites": [["La", "2e", 0.2433, 0.25, 0.2382], ["Au", "2e", 0.198, 0.25, 0.6377], ["Au", "2e", 0.8038, 0.25, 0.0058], ["Sn", "2e", 0.3009, 0.25, 0.8736], ["Sn", "2e", 0.7179, 0.25, 0.495]], "relaxed_in": "r²SCAN", "starting_structure": "a calculated one from the Alexandria database"}, "ground_state": {"method": "r²SCAN", "program": "dft", "energy_above_hull_meV_per_atom": 0, "magnetic_order": "none"}, "notes_on_the_results": {"notes": ["The parameters are for atoms at rest. Velocities are for the γ ray of 77.3 keV. The splitting has the sign of eQVzz, for the ground level's tabulated quadrupole moment Q of +547 mb (Stone, IAEA, INDC(NDS)-0833, 2021). A site's number counts its element's sites in the structure's order.", "At Au1 the isomer shift comes out as +3.41 mm/s.", "At Au2 the isomer shift comes out as +2.55 mm/s.", "By Löwdin's projections in the DFT code, Au1's d orbitals hold 9.61 electrons, and dxy + dx²−y² − (dxz + dyz)/2 − dz² is +0.01, with z along the axis of Vzz; Au2's d orbitals hold 9.63 electrons, and dxy + dx²−y² − (dxz + dyz)/2 − dz² is +0.01, with z along the axis of Vzz. These counts move charge from anions to cations, so they compare only between sites with like neighbours, and to about 0.03 electron. A positive imbalance makes Vzz more positive, but uneven p orbitals, which aren't counted, often outweigh it.", "The isomer shift is against a source in Pt, from the density at the nucleus by a straight line that is fitted to the measured shifts of 12 sites. It misses those by nearly a fifth of their range, so the shift isn't given as a value."]}, "run_times": {"this_property": ["r²SCAN single point with electric field gradients (10 atoms, 1,620 k-points): 3.2 min on 16 vCPUs (Intel Xeon).", "r²SCAN single point with electric field gradients on a coarser k-mesh as a check (10 atoms, 756 k-points): 1.8 min on 4 vCPUs (Intel Xeon).", "r²SCAN single point (10 atoms, 384 k-points): 22 s on 16 vCPUs (AMD EPYC).", "Together these used 64 vCPU-minutes."]}}